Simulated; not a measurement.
{"formula": "Ge4TeSe3", "space_group": "R3m", "property": "point defect", "of": {"defect": "Te vacancy"}, "method": {"name": "DD-RSH-CAM supercell at one k-point, with the atoms relaxed from where r²SCAN+rVV10 left them after a search in PBEsol, and corrected for its size, with r²SCAN+rVV10's changes of energy in a larger supercell of 96 atoms", "program": "VASP 6.6.1, with our DFT code for the band gap and the permittivities, and pydefect 0.10.1 for the correction", "known_error": "Seven anion vacancies' levels were 0.2 eV from measured ones on average; those tests had no larger supercell and no relaxation in the hybrid."}, "notes": ["Those differ slightly, which adds to the error of any difference between the runs, and can by itself fail a check.", "Charges from +2 to 0 were calculated, in a supercell of 48 atoms whose images lie 9.9 Å apart. There, at one mean-value k-point, away from Γ, VASP relaxed seven defect structures with PBEsol, and then, with r²SCAN+rVV10, the best at each charge that the defect held. A relaxation stops, often at its first step in the second functional, once it is predicted to gain under 4 meV more in the first or 8 meV in the second, and that gain is counted. One that runs out of steps may have up to 50 meV left. The size correction (after Kumagai and Oba) uses a static permittivity of 30 to 68 by axis, from our DFT code's perturbation theory with r²SCAN. That functional gives this crystal a direct gap of only 0.25 eV, so the permittivity is a rough one, from a coarse k-mesh that avoids the points of high symmetry.", "The remaining notes are on the crystal's structure and ground state.", "The ground state's two gaps alone don't show whether spin–orbit coupling has inverted the bands.", "With spin–orbit coupling a gap in r²SCAN+rVV10 is usually too narrow, unless the bands are inverted, so it needn't be nearer the real one than the gap without."], "caution": "Some of these results are doubtful; see the notes after them.", "structure": {"cell": {"a": 7.955, "c": 10.702}, "sites": [["Ge", "3a", 0, 0, 0], ["Ge", "9b", 0.1599, 0.8401, 0.3338], ["Te", "3a", 0, 0, 0.5296], ["Se", "9b", 0.1672, 0.8328, 0.8763]], "relaxed_in": "r²SCAN+rVV10", "starting_structure": "an ordered model of a disordered alloy, made by putting other elements into a structure from the Materials Project or the Crystallography Open Database and relaxing it with the learned potential PET-OMat"}, "values": {"stable_charges": null, "transition_levels": [{"charges": "+2/+1", "above_valence_band_eV": null, "below_conduction_band_eV": null}, {"charges": "+1/0", "above_valence_band_eV": null, "below_conduction_band_eV": null}]}, "ground_state": {"method": "r²SCAN+rVV10", "program": "our DFT code", "energy_above_hull_meV_per_atom": 65, "magnetic_order": "none"}, "notes_on_the_results": {"notes": ["VASP then relaxed the perfect cell and three of the defect's structures in DD-RSH-CAM, on the same lattice but without dispersion forces. The perfect cell's atoms moved by up to 0.05 Å, which gained 0.08 eV, and the defect's structures were given the same moves beforehand. The valence-band top is the perfect cell's highest level, moved by r²SCAN's step from its k-point to the true top. The gap of 0.29 eV is DD-RSH-CAM's by our DFT code on r²SCAN's structure, plus the 0.07 eV by which relaxing widened it at the cell's k-point. These values leave out spin–orbit coupling, which narrows the ground state's gap by 0.11 eV. DD-RSH-CAM's share of exact exchange falls from 100% at short range to 4% at long range, which is the inverse of the crystal's electronic permittivity, and is half way between at 0.4 Å.", "With r²SCAN+rVV10, VASP also relaxed the states that are stable or nearly so in a larger supercell, of 96 atoms whose images lie 14.1 Å apart, and corrected them likewise. That changed their energies by +0.31 eV at +2, +0.76 eV at +1 and +1.13 eV at 0. DD-RSH-CAM wasn't run in that cell, and its energies at those charges are given the same changes.", "As the Fermi level rises through the gap, the defect's charge seems to go from +2 to +1, then 0. (+2/+1) isn't settled: at a charge of +1, not every starting structure settled in the search for a distortion that traps its electron. (+1/0) isn't settled: at a charge of +1, not every starting structure settled in the search for a distortion that traps its electron. It isn't known whether the defect can turn negative.", "Counting from the valence-band top, the study from r²SCAN+rVV10's energies, in HSE06's gap of 0.4 eV, has (+2/+1) not settled; (+1/0) not settled. Not all of that study's levels are settled.", "At a charge of +2, its 6 nearest Ge (at first 2.81 to 3.03 Å away) move by up to 0.3 Å outwards and 0.2 Å inwards.", "At a charge of 0 it can rearrange, but the best such structure that was found misses being stable by 0.39 eV where it comes nearest: its 6 nearest Ge (at first 2.81 to 3.03 Å away) move by up to 0.2 Å outwards and 0.4 Å inwards.", "The defect's own relaxation in DD-RSH-CAM gained 0.08 eV at +2, 0.05 eV at +1 and 0.06 eV at 0.", "These further numbers aren't settled. By DD-RSH-CAM's own states, at +2, +1 and 0, (+1/0) lies 0.02 eV inside the conduction band, and (+2/+1) lies 0.37 eV inside the conduction band. The energy of so spread a hole depends on the cell. At its one k-point, the perfect crystal's highest filled level lies 0.29 eV below the valence-band top, and the hole gains up to 0.07 eV by exchange with itself.", "At a charge of +1 and 0 the larger supercell changed the energy by far more than is usual, so the two cells may have relaxed to different structures, and the energies and levels there are less sure.", "The remaining notes are on the crystal's structure and ground state.", "In r²SCAN+rVV10, a gap as narrow as this crystal's is often half the real one, or less."]}, "run_times": {"this_property": ["Our DFT code, r²SCAN DFPT permittivity and Born charges with their ground state (8 atoms, 200 k-points, 864-point k-mesh for the density and further k-points of its own for the field's response): 63 s on 16 vCPUs (AMD EPYC).", "Our DFT code, RPA@r²SCAN dielectric matrix at one q-point with its ground state (8 atoms, 4 k-points, 816 empty bands, 150 eV screening cutoff): 11 s on 16 vCPUs (AMD EPYC).", "Our DFT code, DD-RSH-CAM single point (8 atoms, 108 k-points): 46 s on 16 vCPUs (AMD EPYC).", "Our DFT code, DD-RSH-CAM's screened stand-in single point with band energies, 3 runs (8 atoms, 108 k-points, bands at 3 k-points): 75 to 88 s each on 16 vCPUs (AMD EPYC), summing to 4.0 min.", "Our DFT code, r²SCAN single point, 2 runs (8 atoms): 5 s (54 k-points) and 8 s (200 k-points) on 4 vCPUs (AMD EPYC).", "Our DFT code, r²SCAN single point with band energies, 5 runs (8 atoms): from 7 s (112 k-points, bands at 27 k-points) to 14 s (112 k-points, bands at 101 k-points) on 4 vCPUs (AMD EPYC), summing to 44 s.", "Our DFT code, HSE06 single point with band energies, 3 runs (8 atoms, 108 k-points, bands at 3 k-points): 64 to 75 s each on 16 vCPUs (AMD EPYC), summing to 3.5 min.", "Our DFT code, r²SCAN DFPT permittivity and Born charges with their ground state (8 atoms, 50 k-points): 2.8 min on 4 vCPUs (AMD EPYC).", "Our DFT code, r²SCAN DFPT Γ-point phonons with their ground state (8 atoms, 50 k-points): 23 s on 16 vCPUs (AMD EPYC).", "pydefect, finite-size charge corrections, 10 runs: 2 s each on 4 vCPUs, summing to 20 s.", "Its runs, timed or not, include those on the perfect crystal, and the semilocal search for the defect's structures."]}}